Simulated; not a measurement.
{"material": "ZrNi₃ on 6H-SiC(000-1)", "family": "contacts to silicon carbide", "design": {"semiconductor": "6H-SiC", "face": "(000-1)", "contact": "ZrNi3"}, "name": "ZrNi₃ on 6H-SiC(000-1)", "semiconductor": "6H-SiC", "semiconductor_face": "(000-1)", "contact": "ZrNi3", "contact_structure": "relaxed from COD 1523228", "contact_space_group": "P6_3/mmc", "spin": "none, so any magnetic order is left out", "terminating_element": null, "segregated_element": null, "method": "Periodic cells of alternating semiconductor and contact, each with two interfaces and its own orientation of the contact, which takes the strain. The learned potential PET-MAD chose each cell's endings and arrangement. Our DFT code then relaxed all but the semiconductor's middle in r²SCAN (PAW, 480 eV). A barrier joins r²SCAN's Fermi level to the bulk's HSE06 band edges through the electrostatic potential in that middle, with spin–orbit coupling in the valence edge. It is the named face's, and the interface energy is the mean of that face's and the opposite one's. The interface energy is against the bulk semiconductor and the strained contact, whose strain energy is the learned potential's, at the chemical potentials given, which are in the middle of any range that is left free, and against the pure element for any added atoms. That with no reservoir has each cell at the potentials that favour it least, of those that the two crystals allow. A relaxation has settled once its forces are under 0.12 eV/Å and the next step promises under 0.03 eV, or once they are under 0.35 eV/Å and two steps have gained under 0.03 eV.", "check_against_measurements": {"summary": "This method failed its comparison with measurements on such contacts. Against 8 published barriers of cleanly laid or reacted contacts on bare 6H-SiC, it was 0.39 eV off (root mean square), and 0.18 eV too high on average. Seven more, on oxygen-covered 3C-SiC, were 0.71 eV too low. Over all 15, the difference between two contacts was 0.51 eV off, which is worse than the 0.41 eV of predicting none, and had the right sign in only 12 of 23 pairs that differ by 0.2 eV or more. Most compounds, and interface energies, are unchecked. The calculated gaps are 0.11 to 0.14 eV under the measured ones in Hara's thesis (Kyoto University). So these values are this method's, and aren't known to be a real contact's.", "properties": {}}, "notes": ["with one cell, the barrier is that of the arrangement found, and another search could give a different one", "on this polar face the barrier is rough, as the potential's slope in the semiconductor's middle is followed in a straight line to the face", "every interface is clean and at 0 K; the search lets the outer 3 to 4 Å of each crystal mix, which for a reactive metal can take up most or all of the contact, as that may be only 11 Å thick", "the search is short and can miss the lowest arrangement, and the barriers have no image lowering or band bending", "the k-mesh is shifted to leave out the zone's centre, so states at a band's very edge aren't sampled; a negative barrier means that the Fermi level lies in the band, and its size is rough", "VASP supplied the band edges' small steps from the k-mesh to the true extrema, and the spin–orbit shift", "the search could add or remove outer atoms, so the element that meets the contact needn't be the one that usually ends this face"], "electron_barrier_eV": 1.63, "hole_barrier_eV": 1.28, "hse06_band_gap_eV": 2.91, "interface_energy_J_per_m2": 0.93, "interface_energy_with_no_reservoir_J_per_m2": 1.16, "values_are": "means over the cells", "cells_without_a_result": 0, "barrier_standard_error_eV": 0.27, "barrier_standard_error_is": "from the 0.27 eV by which such a contact's cells usually scatter", "chemical_potentials_against_the_elements_eV": {"Si": -0.36, "C": -0.36, "Zr": -0.89, "Ni": -0.3}, "cells": [{"contact_face": "(0001)", "contact_strains_percent": [1.1, 1.1], "area_angstrom2": 24.6, "formula": "C24Ni21Si26Zr7", "electron_barrier_eV": 1.63, "hole_barrier_eV": 1.28, "interface_energy_J_per_m2": 0.93, "rough_electron_barrier_at_the_opposite_face_eV": 1.33, "k_mesh": [6, 6, 1], "largest_force_eV_per_angstrom": 0.054, "relaxation_settled": true, "thickest_mixed_layer_angstrom": 0.0, "contact_atoms": 28, "contact_atoms_over_3.6_angstrom_from_the_semiconductors": 20, "structure_from_the_learned_potential": {"lattice_angstrom": [[4.615, 2.664, 0.0], [-4.615, 2.664, 0.0], [1.543, -0.895, 36.436]], "species": ["Zr", "Ni", "Ni", "Ni", "Zr", "Ni", "Ni", "Ni", "Si", "Si", "Si", "C", "C", "C", "Si", "Si", "Si", "C", "C", "C", "Si", "Si", "Si", "C", "C", "C", "Si", "Si", "Si", "C", "C", "C", "Si", "Si", "Si", "C", "C", "C", "Si", "Si", "Si", "C", "C", "C", "Si", "Si", "Si", "C", "C", "C", "Si", "Si", "Si", "C", "C", "C", "Si", "Si", "Zr", "Ni", "Ni", "Ni", "Ni", "Ni", "Ni", "Zr", "Ni", "Ni", "Ni", "Zr", "Ni", "Ni", "Ni", "Zr", "Ni", "Ni", "Ni", "Zr"], "cartesian_positions_angstrom": [[-0.007, 3.556, -14.746], [2.229, 2.13, -14.731], [0.113, 0.876, -14.732], [-2.359, 2.335, -14.732], [3.073, 3.555, -12.633], [-1.639, 3.605, -12.618], [0.767, 2.118, -12.619], [-3.762, 2.278, -12.618], [-1.535, 4.35, -10.419], [0.081, 1.827, -10.42], [1.458, 4.488, -10.419], [3.078, 3.555, -9.909], [0.001, 3.556, -9.699], [-3.076, 3.555, -9.692], [3.077, 3.555, -7.934], [0.001, 3.555, -7.843], [-3.075, 3.554, -7.839], [1.553, 2.675, -7.251], [4.601, 2.674, -7.251], [-1.536, 2.65, -7.251], [-1.537, 2.657, -5.354], [-0.007, 0.006, -5.354], [1.547, 2.67, -5.353], [1.539, 0.888, -4.725], [-1.538, 0.889, -4.711], [0.001, 3.554, -4.725], [1.538, 0.888, -2.831], [-1.538, 0.888, -2.831], [0.0, 3.553, -2.831], [0.0, 1.776, -2.204], [1.538, 4.441, -2.204], [-1.538, 4.441, -2.204], [0.0, 1.776, -0.317], [1.538, 4.441, -0.317], [-1.538, 4.441, -0.317], [-1.538, 2.664, 0.307], [0.0, 0.0, 0.307], [1.538, 2.664, 0.307], [-1.538, 2.664, 2.2], [0.0, 0.0, 2.2], [1.538, 2.664, 2.2], [0.0, 1.776, 2.831], [1.538, 4.441, 2.831], [-1.538, 4.441, 2.831], [-0.001, 1.777, 4.719], [1.541, 4.438, 4.719], [-1.541, 4.436, 4.719], [1.53, 0.883, 5.349], [-1.533, 0.88, 5.349], [0.001, 3.559, 5.349], [3.119, 3.519, 7.242], [1.49, 0.863, 7.242], [0.005, 3.601, 7.242], [-1.539, 2.661, 7.782], [1.538, 2.661, 7.819], [-0.0, -0.004, 7.972], [-1.538, 2.662, 9.605], [1.54, 2.661, 9.666], [0.002, -0.003, 10.523], [-0.029, 2.656, 11.181], [-2.288, 3.969, 11.181], [-2.296, 1.357, 11.182], [-0.806, 3.932, 13.178], [-0.807, 1.392, 13.177], [-3.005, 2.664, 13.179], [1.536, 2.663, 13.404], [-0.146, 2.662, 15.355], [-2.236, 1.455, 15.354], [-2.237, 3.871, 15.355], [0.001, -0.003, 15.338], [-0.825, 1.427, 17.466], [-0.827, 3.897, 17.467], [-2.964, 2.662, 17.468], [1.537, 2.662, 17.456], [-0.118, 2.664, 19.578], [-2.246, 1.429, 19.579], [-2.253, 3.892, 19.579], [0.0, -0.003, 19.578]]}, "structure_relaxed_in_r2scan": {"lattice_angstrom": [[4.615, 2.664, 0.0], [-4.615, 2.664, 0.0], [1.542, -0.895, 36.416]], "species": ["Zr", "Ni", "Ni", "Ni", "Zr", "Ni", "Ni", "Ni", "Si", "Si", "Si", "C", "C", "C", "Si", "Si", "Si", "C", "C", "C", "Si", "Si", "Si", "C", "C", "C", "Si", "Si", "Si", "C", "C", "C", "Si", "Si", "Si", "C", "C", "C", "Si", "Si", "Si", "C", "C", "C", "Si", "Si", "Si", "C", "C", "C", "Si", "Si", "Si", "C", "C", "C", "Si", "Si", "Zr", "Ni", "Ni", "Ni", "Ni", "Ni", "Ni", "Zr", "Ni", "Ni", "Ni", "Zr", "Ni", "Ni", "Ni", "Zr", "Ni", "Ni", "Ni", "Zr"], "cartesian_positions_angstrom": [[-0.007, 3.556, -14.724], [2.239, 2.141, -14.718], [0.105, 0.88, -14.717], [-2.356, 2.323, -14.717], [3.078, 3.559, -12.58], [-1.634, 3.604, -12.631], [0.774, 2.124, -12.628], [-3.764, 2.279, -12.628], [-1.542, 4.34, -10.422], [0.087, 1.823, -10.418], [1.452, 4.492, -10.419], [3.076, 3.552, -9.92], [-0.001, 3.552, -9.7], [-3.077, 3.552, -9.681], [3.076, 3.553, -7.928], [-0.0, 3.553, -7.846], [-3.077, 3.552, -7.837], [1.55, 2.673, -7.248], [4.6, 2.671, -7.248], [-1.537, 2.649, -7.248], [-1.538, 2.654, -5.352], [-0.009, 0.004, -5.352], [1.547, 2.67, -5.352], [1.538, 0.889, -4.727], [-1.538, 0.888, -4.712], [-0.0, 3.552, -4.726], [1.538, 0.888, -2.831], [-1.538, 0.888, -2.831], [0.0, 3.553, -2.831], [0.0, 1.776, -2.204], [1.538, 4.441, -2.204], [-1.538, 4.441, -2.204], [0.0, 1.776, -0.317], [1.538, 4.441, -0.317], [-1.538, 4.441, -0.317], [-1.538, 2.664, 0.307], [0.0, 0.0, 0.307], [1.538, 2.664, 0.307], [-1.538, 2.664, 2.2], [0.0, 0.0, 2.2], [1.538, 2.664, 2.2], [0.0, 1.776, 2.831], [1.538, 4.441, 2.831], [-1.538, 4.441, 2.831], [-0.001, 1.777, 4.721], [1.54, 4.439, 4.721], [-1.541, 4.438, 4.721], [1.529, 0.884, 5.346], [-1.532, 0.881, 5.346], [0.002, 3.56, 5.346], [3.115, 3.525, 7.24], [1.496, 0.866, 7.24], [0.002, 3.597, 7.24], [-1.539, 2.662, 7.779], [1.538, 2.663, 7.81], [-0.001, -0.002, 7.973], [-1.543, 2.662, 9.59], [1.541, 2.662, 9.643], [-0.002, -0.002, 10.511], [-0.032, 2.663, 11.184], [-2.294, 3.966, 11.19], [-2.293, 1.358, 11.191], [-0.808, 3.926, 13.185], [-0.808, 1.4, 13.185], [-2.994, 2.662, 13.189], [1.536, 2.662, 13.382], [-0.132, 2.662, 15.358], [-2.238, 1.443, 15.358], [-2.238, 3.881, 15.358], [0.004, -0.002, 15.32], [-0.825, 1.425, 17.463], [-0.825, 3.9, 17.463], [-2.963, 2.662, 17.463], [1.535, 2.662, 17.473], [-0.121, 2.665, 19.579], [-2.247, 1.428, 19.579], [-2.25, 3.892, 19.578], [0.003, -0.002, 19.582]]}}], "notes_on_the_results": {"notes": ["the search could add or remove atoms at the chemical potentials given, as if from a reservoir, and the interface energy includes what that gained; had the two crystals been their only source, with pure elements left over, the same cells would give 1.16 J/m², or less if those elements reacted in turn"]}, "run_times": ["structure search with the learned potential PET-MAD (78 atoms): 412 s on 16 vCPUs (AMD EPYC).", "r²SCAN relaxation in our DFT code (78 atoms): 120 s on 16 vCPUs (Intel Xeon).", "r²SCAN single point in our DFT code (78 atoms): 287 s on 16 vCPUs (Intel Xeon)."]}